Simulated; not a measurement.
{"fragment": "CH3CH2CH2C", "formula": "C4H7", "face": "TiN(100)", "about": "Part of a network of reactions for the thermal atomic layer deposition of TiN on itself. The slab was cut from the crystal at rev-vdW-DF2's lattice (a = 4.230 Å), and is 6.4 Å thick, with its lowest 50% of atoms held and N and Ti outermost. In rev-vdW-DF2 it had the lowest surface energy of 6 endings with the film's own formula, of 6 low-index faces that aren't polar, each in its smallest cell. In rev-vdW-DF2's tests of this slab with Cl, CO and an adatom, a finer k-mesh than the energies' moved an energy of adsorption by up to 0.03 eV (1.4%), a wider cell (where the site was the same) by 0.010 eV (0.5%), and more held layers by 0.12 eV (6.2%), where the percentages are of those energies' mean size. Its low work function can bring the program's warning of density in the vacuum, but 7.5 Å more vacuum moved the energies of NH₃, NH₂ and Br by under 0.001 eV (0.1% of their binding). Vibrations are taken on a rigid slab, so by the reduced mass the stretch of a bond to one of its N, other than H's, can be a quarter or more too low.", "method": "Plane-wave PAW DFT. rev-vdW-DF2 made the structures and vibrations, from starts that learned potentials proposed, and r²SCAN+rVV10, optB88-vdW and RPBE are single points on those structures. optB88-vdW is close kin to rev-vdW-DF2, so their agreement shows little, and RPBE has no dispersion, so it binds large fragments too weakly. A star marks what is adsorbed. Each fragment is alone in its cell on a clean face, where a film that grows is crowded and rough. Energies are electronic, with no zero-point energy unless they say so. The slab is Ti48N48, with its lowest 48 atoms held, in a cell of 1.07 nm² by 25 Å, with a dipole correction. Its k-mesh is 2×2 shifted for structures and 3×3 for energies, which are extrapolated from a Gaussian smearing of 0.2 eV. Each energy had a search for lower electronic states. rev-vdW-DF2's also tested for a magnet, and the other methods have spin only where it found one. Free molecules and solids were relaxed in rev-vdW-DF2 too, in cells and meshes of their own, and each method has one cutoff for them and the slab. Atoms count as bonded within 1.22 times the sum of their covalent radii plus 0.1 Å, and hollows of different stacking aren't told apart. Wavenumbers are with the slab held still, so by the reduced mass the stretch of a bond to one of its atoms is too low, by up to about half where that atom is much the lighter.", "search": "The learned potential PET-MAD relaxed 112 starts, which were made by docking it at random sites. It then tried 64 changes to the lowest. Another learned potential relaxed 144 more starts. DFT relaxed 5 of the proposed structures.", "known_errors": ["Against 9 binding energies of H, O and small molecules on Ru, Rh and Ir, derived from measurements, the mean absolute error was 0.33 eV (29% of the mean size) in rev-vdW-DF2, 0.49 (43%) in r²SCAN+rVV10, 0.33 (29%) in optB88-vdW and 0.29 (25%) in RPBE. In rev-vdW-DF2, all of them were too strong. RPBE's error is mostly that of NH₃ and two alkanes, which it binds too weakly or not at all. In rev-vdW-DF2, 7 differences between them of over 0.2 eV (0.61 on average) were 25% off, and 100% had the right sign. So rev-vdW-DF2 missed our pass mark (0.2 eV and 25%, with differences under 50% off and 85% right in sign). Trends between faces are barely tested. No measured case had a halogen, a precursor or a large ligand, or was on Mo or a compound.", "A random 75 early fragments were searched again, about three times as hard and from another seed. In rev-vdW-DF2 that found a state over 0.1 eV lower (3% of a mean formation energy) in 6 of them, by at most 0.8 eV. The larger ones among them had had about 50 to 65 starts on PET-MAD, where later ones have 112."], "first_starts_that_became_something_else_on_PET-MAD": {"CH3CH2CHCH*": 5}, "formation_energy_eV": {"reaction": "4 CH4(g) → CH3CH2CH2C* + 4.5 H2(g)", "rev-vdW-DF2": 4.02, "r²SCAN+rVV10": 4.32, "optB88-vdW": 3.97, "RPBE": 5.32, "range": "1.35 eV, 31% of their mean size (0.35 eV without RPBE)", "signs": "agree"}, "in_rev-vdW-DF2": {"bonded": "C to 1 N and 2 Ti", "bonds_to_the_slab_Å": {"C1–N(s)": [1.41], "C1–Ti(s)": [2.16, 2.18]}, "own_bonds_Å": {"C1–C2": 1.51, "C2–C5": 1.54, "C5–C8": 1.53}, "bader_charge_e": -0.26, "bader_charges_e": {"C1": -0.23, "C2": 0.05, "C5": 0.05, "C8": 0.03}, "work_function_eV": {"clean": 3.17, "with_it": 3.13}, "d_band_centre_of_the_bonded_atoms_when_clean_eV": 0.79, "largest_move_of_a_slab_atom_Å": 0.13, "wavenumbers_cm-1": "42 80 115 157 182 244 266 353 549 636 719 855 876 1020 1060 1064 1104 1213 1250 1275 1304 1360 1401 1418 1446 1450 2786 2803 2940 2942 2959 3001 3008", "poses_and_their_eV_above_it_on_the_structures_mesh": [["C to 1 N and 2 Ti", 0.0], ["C to 1 N and 2 Ti", 0.02], ["C to 1 N and 2 Ti", 0.06]], "structure_Å": "C1 0.00 0.00 1.21; C2 0.58 -0.50 2.51; H3 0.62 -1.62 2.53; H4 -0.12 -0.24 3.33; C5 1.97 0.04 2.87; H6 2.71 -0.30 2.11; H7 1.95 1.14 2.83; C8 2.48 -0.45 4.22; H9 2.54 -1.54 4.25; H10 1.81 -0.12 5.03; H11 3.48 -0.05 4.44; Ti(s) 0.09 1.76 -0.04; Ti(s) -1.60 -0.77 -0.05; N(s) 0.59 -0.41 -0.01"}, "run_times": ["a search for a fragment's poses with the learned potential PET-MAD (107 atoms): 1,018 s on 16 vCPUs (Intel Xeon).", "relaxations with a learned potential, and not DFT (107 atoms): 28 s on one shared H100.", "rev-vdW-DF2 relaxation of a slab, 6 runs (96 to 107 atoms): 72 to 201 s each on 16 vCPUs (AMD EPYC, Intel Xeon).", "rev-vdW-DF2 single point on a slab, with a search for lower electronic states, 3 runs (96 to 107 atoms): 53 to 1,074 s each on 16 vCPUs (AMD EPYC, Intel Xeon).", "r²SCAN+rVV10 single point on a slab, with a search for lower electronic states, 2 runs (96 to 107 atoms): 141 to 257 s each on 16 vCPUs (AMD EPYC, Intel Xeon).", "optB88-vdW single point on a slab, with a search for lower electronic states, 2 runs (96 to 107 atoms): 53 to 198 s each on 16 vCPUs (AMD EPYC, Intel Xeon).", "RPBE single point on a slab, with a search for lower electronic states, 2 runs (96 to 107 atoms): 114 to 125 s each on 16 vCPUs (Intel Xeon).", "rev-vdW-DF2 force constants of an adsorbate by finite differences in the DFT code, 2 runs (107 atoms): 567 to 1,550 s each on 16 vCPUs (Intel Xeon)."]}